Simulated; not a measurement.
{"formula": "HgCdTeSe", "space_group": "R3m", "property": "Seebeck coefficient against doping and temperature", "of": {"carriers": "holes"}, "method": {"name": "Boltzmann equation at a constant relaxation time, on r²SCAN's bands with spin–orbit coupling and without rVV10", "program": "The DFT code and BoltzTraP2 26.3.1", "known_error": "In our tests on six undoped semimetals at 300 K, it had the wrong sign in four, and missed the measured coefficients by 9 to 177 μV/K. In later tests with the DFT code on ScAs and WSi₂, whose bands overlap by over 1 eV, it had the right signs, and missed their small coefficients by up to 7 μV/K. In our tests on 18 doped crystals with gaps under 1 eV in r²SCAN, it missed 76 measured coefficients by 24 μV/K in the median, and nine in ten by under 100."}, "notes": ["BoltzTraP2 interpolated the bands from 165 k-points that symmetry leaves distinct, and misses further points near the edges by about 1 meV.", "Each mass is that of one parabolic band with as many holes and the same conductivity or Seebeck coefficient. Those are of the holes alone, and count the undoped crystal's own among them.", "The values without an axis are for grains of all orientations side by side.", "While one sign of carrier conducts, the coefficient depends on how the relaxation time changes with energy, and not on its length. The second set of values has scattering in proportion to the density of states, which in doped crystals missed measurements by more, nearly always falling short, and sometimes had the wrong sign. Among undoped semimetals it had the measured sign in CoSi, NbP, NbAs, TaAs and ScAs, but on r²SCAN's bands not in Fe₂VAl.", "Doping only moves the Fermi level in the static crystal's bands, which is crude at 10²¹ per cm³. Phonon drag and polarons are left out, and whether the crystal can be so doped or so heated isn't calculated."], "caution": "Some of these results are doubtful; see the notes after them.", "values": {"net_doping_per_cm3": [1e+18, 1e+19, 1e+20, 1e+21], "seebeck_coefficient_microvolt_per_K": {"300 K": [31, 135, 69, 23], "600 K": [-20, 84, 125, 47], "900 K": [-35, 15, 152, 73]}, "seebeck_coefficient_with_scattering_by_density_of_states_microvolt_per_K": {"300 K": [-84, -35, -2, 5], "600 K": [-81, -95, -34, 12], "900 K": [-71, -83, -84, 15]}, "seebeck_coefficient_by_axis_microvolt_per_K": {"a": {"300 K": [37, 139, 76, 22], "600 K": [2, 104, 131, 45], "900 K": [-8, 45, 160, 70]}, "c": {"300 K": [-1, 113, -1, 34], "600 K": [-105, -28, 58, 72], "900 K": [-126, -111, 64, 110]}}, "conductivity_over_relaxation_time_1e18_per_ohm_m_s": {"300 K": [0.61, 1.3, 6.7, 31], "600 K": [1.6, 1.6, 5.9, 31], "900 K": [2.8, 2.6, 5.5, 30]}, "conductivity_over_relaxation_time_by_axis_1e18_per_ohm_m_s": {"a": {"300 K": [0.77, 1.7, 9.2, 43], "600 K": [1.9, 2.0, 8.2, 43], "900 K": [3.2, 3.2, 7.5, 42]}, "c": {"300 K": [0.3, 0.61, 1.7, 6.9], "600 K": [0.94, 0.76, 1.4, 6.9], "900 K": [1.9, 1.5, 1.4, 7.1]}}, "undoped_seebeck_coefficient_microvolt_per_K": {"300 K": -18, "600 K": -32, "900 K": -40}, "undoped_seebeck_coefficient_with_scattering_by_density_of_states_microvolt_per_K": {"300 K": -85, "600 K": -78, "900 K": -70}, "undoped_seebeck_coefficient_by_axis_microvolt_per_K": {"a": {"300 K": -11, "600 K": -11, "900 K": -14}, "c": {"300 K": -55, "600 K": -110, "900 K": -127}}, "undoped_conductivity_over_relaxation_time_1e18_per_ohm_m_s": {"300 K": 0.63, "600 K": 1.6, "900 K": 2.8}, "undoped_conductivity_over_relaxation_time_by_axis_1e18_per_ohm_m_s": {"a": {"300 K": 0.78, "600 K": 1.9, "900 K": 3.3}, "c": {"300 K": 0.32, "600 K": 0.99, "900 K": 1.9}}, "undoped_carriers_of_each_sign_per_cm3": {"300 K": 1.2e+18, "600 K": 4.6e+18, "900 K": 1e+19}, "fermi_level_below_the_valence_band_top_eV": {"300 K": [0.01, 0.06, 0.18, 0.48], "600 K": [-0.04, 0.01, 0.15, 0.47], "900 K": [-0.09, -0.05, 0.11, 0.46]}, "conductivity_mass_in_electron_masses": {"300 K": [0.17, 0.22, 0.42, 0.9], "600 K": [0.32, 0.34, 0.48, 0.91], "900 K": [0.45, 0.46, 0.56, 0.93]}, "seebeck_mass_in_electron_masses": {"300 K": [0.23, 0.3, 0.51, 0.75], "600 K": [0.4, 0.42, 0.54, 0.8], "900 K": [0.51, 0.52, 0.59, 0.84]}, "highest_power_factor_over_relaxation_time_1e10_W_per_m_K2_s": {"300 K": 3.4, "600 K": 9.5, "900 K": 17}, "doping_at_that_power_factor_per_cm3": {"300 K": 5e+19, "600 K": 1e+20, "900 K": 3e+20}, "seebeck_coefficient_at_that_power_factor_microvolt_per_K": {"300 K": 89, "600 K": 113, "900 K": 111}, "with_a_coefficient_of_at_least_100_microvolt_per_K": {"highest_power_factor_over_relaxation_time_1e10_W_per_m_K2_s": {"300 K": 3.4}, "doping_at_that_power_factor_per_cm3": {"300 K": 4e+19}, "seebeck_coefficient_at_that_power_factor_microvolt_per_K": {"300 K": 101}}, "overlap_of_these_bands_eV": 0.02}, "structure": {"cell": {"a": 4.474, "c": 21.856}, "sites": [["Hg", "3a", 0, 0, 0], ["Cd", "3a", 0, 0, 0.4892], ["Te", "3a", 0, 0, 0.6189], ["Se", "3a", 0, 0, 0.122]], "relaxed_in": "r²SCAN+rVV10", "starting_structure": "a calculated one from the Alexandria database"}, "ground_state": {"method": "r²SCAN+rVV10", "program": "dft", "energy_above_hull_meV_per_atom": 41, "magnetic_order": "none"}, "notes_on_the_results": {"notes": ["The undoped crystal's own electrons and holes change the coefficient by 10 μV/K or more up to 10¹⁹ per cm³ at 300 K, up to 10¹⁹ at 600 K and up to 10²⁰ at 900 K, and the second set's often at heavier doping and lower temperature too. Those values, of which some even have their sign reversed, hang on the overlap, and on giving electrons and holes the same relaxation time. r²SCAN can close a real gap. HSE06 gives these bands a gap of 0.10 eV.", "The bands have an overlap of 0.02 eV, against a gap or overlap of under 0.05 eV without spin–orbit coupling. A narrow gap or an overlap can change much with the method, and these results with it.", "Within 0.3 eV of their top, the valence bands have maxima at a point near k = (0, 0, 0.22) (2 valleys). Here k is in the reciprocal axes of the conventional cell. Valleys with a barrier of under 15 meV between them count as one.", "If the real crystal has a gap, even HSE06 may leave it too narrow or closed, since the structure was relaxed without one, which can move the bonds that set it.", "The undoped values hang on the overlap, and the coefficient above all on the assumption that electrons and holes have the same relaxation time.", "The highest power factor is sought among the dopings of 10¹⁷ to 10²¹ per cm³ that give the coefficient the carriers' own sign, and leave the Fermi level within 0.5 eV of the overlap. At 300 K its coefficient is under 100 μV/K in size, so the carriers' own conduction of heat would leave a poor thermoelectric.", "The remaining notes are on the crystal's structure and ground state.", "The ground state's bands, in r²SCAN+rVV10, touch or overlap only slightly, and that functional can close a real gap."]}, "run_times": {"this_property": ["r²SCAN single point, 2 runs (4 atoms): 7 s (108 k-points) and 29 s (1,728 k-points) on 4 vCPUs (AMD EPYC).", "r²SCAN single point with band energies, 2 runs (4 atoms, 392 k-points): 11 s (bands at 3 k-points) and 26 s (bands at 180 k-points) on 4 vCPUs (AMD EPYC).", "r²SCAN single point with band energies (4 atoms, 392 k-points, bands at 663 k-points): 16 s on 16 vCPUs (AMD EPYC).", "r²SCAN+SOC single point with band energies, 4 runs (4 atoms, 500 k-points): from 18 s (bands at 42 k-points) to 24 s (bands at 26 k-points) on 16 vCPUs (AMD EPYC), summing to 83 s.", "BoltzTraP2, band interpolation and Boltzmann transport (4 atoms, 8 bands, 165 irreducible k-points): 14 s on 4 vCPUs (AMD EPYC).", "BoltzTraP2, band interpolation and search for valleys (4 atoms, 8 bands, 165 irreducible k-points): 12 s on 4 vCPUs (AMD EPYC).", "Together these used 33 vCPU-minutes."]}}